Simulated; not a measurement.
{"guest": "Mo", "face": "Pd(111)", "about": "Mo in place of Pd, from the face inwards. That bears on whether it gathers at the face of a growing film of Pd, or is buried in it.", "method": "Plane-wave PAW DFT in VASP 6.6.1, with its usual datasets at 450 eV. rev-vdW-DF2 made the structures, from the proposals of the learned potential PET-MAD. RPBE, BEEF-vdW and r²SCAN+rVV10 are single points on those, with all lengths scaled to each one's own lattice. The face is an ideal one, in a small cell with no other defect, and energies are electronic unless they say otherwise. The slab is Pd54, 11.3 Å thick with its lowest 18 atoms held, in a cell of 0.60 nm² by 24.8 Å. Its k-mesh is 3×3 for structures and 4×4 shifted for energies, which are extrapolated from a Gaussian smearing of 0.2 eV, and have a dipole correction. The slab's runs have no spin, and each state was tested for a magnet from one start in rev-vdW-DF2. Against rev-vdW-DF2's, lengths are +1.8% in RPBE, +1.8% in BEEF-vdW, -0.3% in r²SCAN+rVV10. The guest is counted from solid Mo, and the atom that it replaces from solid Pd.", "search": "One Pd atom was replaced in each of 3 of its planes. At each site, PET-MAD relaxed 32 starts up to 1.5 Å off the site, and DFT the lowest one or two that stayed within 2.4 Å of it and left the other atoms on theirs. Any structure in which whole planes of the film had slid was set aside, even if lower, since these values are for the unfaulted film. The guest may be lower between the atoms, on top of the face, or where a neighbour has filled the site, none of which is sought here, and nor is any barrier.", "known_errors": ["Our check against measurements, mostly quoted ones, had only lone atoms in pure metals, with no halogen and only two on a lattice site. It added the interstitials' zero-point energies. For the deepest H's energy against the enthalpy of solution in the bulk, in 14 cases (H), rev-vdW-DF2 was off by a mean 0.11 eV (24% of their mean size), and by 21% in the changes between them, which met our mark. The first figure is 42% in RPBE, 52% in BEEF-vdW and 23% in r²SCAN+rVV10. For the face's state against the deepest, beside the enthalpy of segregation, in 15 cases (C, S, Si and H), rev-vdW-DF2 was off by a mean 0.29 eV (23% of their mean size), and by 56% in the changes between them, which missed our mark. The first figure is 25% in RPBE, 25% in BEEF-vdW and 30% in r²SCAN+rVV10. Those on a lattice site were off by 0.70 eV (50%) and 0.75 eV (79%), against measurements that we had marked beforehand as weak.", "In random samples, the differences between a case's states and tops moved by a mean 0.01 eV (1% of their mean size) and at most 0.10 eV, in 174 cases, with two more k-points each way in rev-vdW-DF2. Lone atoms' formation energies then moved by a mean 0.01 eV (1% of their mean size) and at most 0.14 eV, in 171 cases. The Bader charges' grid wasn't tested.", "Our DFT code, a second code with its own datasets, differed on the energies between states and tops by a mean 0.02 eV (1% of their mean size) and at most 0.14 eV, in 122 cases, and in r²SCAN+rVV10 by a mean 0.02 eV (1% of their mean size) and at most 0.15 eV, in 122 cases. It didn't repeat the formation energies.", "On lattice sites, a larger slab moved those differences in rev-vdW-DF2 by a mean 0.11 eV (13% of their mean size) and at most 0.53 eV, in 18 cases, and the formation energies by a mean 0.09 eV (5% of their mean size) and at most 0.59 eV, in 20 cases.", "Between the atoms, a larger slab moved those differences in rev-vdW-DF2 by a mean 0.08 eV (4% of their mean size) and at most 0.37 eV, in 9 cases, and the formation energies by a mean 0.05 eV (4% of their mean size) and at most 0.20 eV, in 9 cases.", "With three times the starts, on the same potential, 1 of 119 states and 1 of 15 tops were new or over 0.05 eV lower."], "sites": [{"site_under_the_outermost_atoms_Å": 0.0, "the_guest_lies": "in the site", "formation_energy_eV": {"rev-vdW-DF2": -0.43, "RPBE": -0.29, "BEEF-vdW": -0.18, "r²SCAN+rVV10": -0.4, "range": "0.25 eV, 77% of their mean size", "signs": "agree"}, "energy_over_that_at_4.5_Å_eV": {"rev-vdW-DF2": 0.84, "RPBE": 0.83, "BEEF-vdW": 0.83, "r²SCAN+rVV10": 0.83, "range": "0.01 eV, 1% of their mean size", "signs": "agree"}, "in_rev-vdW-DF2": {"move_off_the_site_Å": 0.26, "height_over_the_clean_face's_outermost_atoms_Å": -0.26, "nearest_neighbours_Å": {"Pd": [2.54, 2.54, 2.54, 2.71, 2.71, 2.71, 2.71, 2.71, 2.71]}, "bader_charge_e": 1.02, "largest_move_of_a_film_atom_Å": 0.08, "it_and_its_neighbours_Å": "Mo 0.00 0.00 -0.26; Pd 0.00 -1.59 -2.25; Pd -1.38 0.80 -2.24; Pd 1.38 0.80 -2.24; Pd -1.35 -2.33 0.04; Pd 1.35 -2.33 0.04; Pd 2.70 0.00 0.04; Pd 1.34 2.34 0.04; Pd -2.70 0.00 0.04; Pd -1.34 2.34 0.04"}}, {"site_under_the_outermost_atoms_Å": 2.3, "the_guest_lies": "in the site", "formation_energy_eV": {"rev-vdW-DF2": -1.45, "RPBE": -1.29, "BEEF-vdW": -1.17, "r²SCAN+rVV10": -1.42, "range": "0.28 eV, 21% of their mean size", "signs": "agree"}, "energy_over_that_at_4.5_Å_eV": {"rev-vdW-DF2": -0.18, "RPBE": -0.17, "BEEF-vdW": -0.16, "r²SCAN+rVV10": -0.19, "range": "0.03 eV, 17% of their mean size", "signs": "agree"}, "in_rev-vdW-DF2": {"move_off_the_site_Å": 0.04, "height_over_the_clean_face's_outermost_atoms_Å": -2.22, "nearest_neighbours_Å": {"Pd": [2.7, 2.7, 2.7, 2.72, 2.72, 2.72, 2.72, 2.72, 2.72, 2.74, 2.74, 2.74]}, "bader_charge_e": 1.11, "largest_move_of_a_film_atom_Å": 0.05, "it_and_its_neighbours_Å": "Mo 0.00 0.00 -2.22; Pd 0.00 1.57 -0.03; Pd -1.36 -0.79 -0.03; Pd 1.36 -0.78 -0.03; Pd -1.36 -2.36 -2.26; Pd 1.36 -2.36 -2.26; Pd -2.72 0.00 -2.26; Pd 2.72 0.00 -2.26; Pd -1.36 2.36 -2.26; Pd 1.36 2.36 -2.26; Pd 0.00 -1.57 -4.47; Pd 1.36 0.79 -4.47; Pd -1.36 0.79 -4.47"}}, {"site_under_the_outermost_atoms_Å": 4.5, "the_guest_lies": "in the site", "formation_energy_eV": {"rev-vdW-DF2": -1.27, "RPBE": -1.12, "BEEF-vdW": -1.01, "r²SCAN+rVV10": -1.23, "range": "0.26 eV, 22% of their mean size", "signs": "agree"}, "in_rev-vdW-DF2": {"move_off_the_site_Å": 0.03, "height_over_the_clean_face's_outermost_atoms_Å": -4.48, "nearest_neighbours_Å": {"Pd": [2.69, 2.69, 2.69, 2.73, 2.73, 2.73, 2.73, 2.73, 2.73, 2.74, 2.74, 2.74]}, "bader_charge_e": 1.08, "largest_move_of_a_film_atom_Å": 0.05, "it_and_its_neighbours_Å": "Mo 0.00 0.00 -4.48; Pd 1.37 -0.79 -2.30; Pd -1.37 -0.79 -2.30; Pd 0.00 1.58 -2.30; Pd 1.36 -2.36 -4.51; Pd 2.73 0.00 -4.51; Pd -1.36 -2.36 -4.51; Pd 1.36 2.36 -4.51; Pd -2.73 0.00 -4.51; Pd -1.36 2.36 -4.51; Pd -1.36 0.78 -6.73; Pd 0.00 -1.57 -6.73; Pd 1.36 0.78 -6.73"}}], "run_times": ["rev-vdW-DF2 single points on a crystal at several volumes in VASP, 2 runs (1 atoms): 353 to 374 s each on 16 vCPUs (AMD EPYC).", "RPBE single points on a crystal at several volumes in VASP, 2 runs (1 atoms): 25 s each on 16 vCPUs (AMD EPYC).", "BEEF-vdW single points on a crystal at several volumes in VASP, 2 runs (1 atoms): 225 to 420 s each on 16 vCPUs (AMD EPYC, Intel Xeon).", "r²SCAN+rVV10 single points on a crystal at several volumes in VASP, 2 runs (1 atoms): 84 to 94 s each on 16 vCPUs (AMD EPYC).", "a search with the learned potential PET-MAD, 4 runs (54 atoms): 36 to 55 s each on 16 vCPUs (AMD EPYC).", "rev-vdW-DF2 relaxation of a slab in VASP, with the learned potential PET-MAD choosing the steps, 5 runs (54 atoms): 536 to 777 s each on 16 vCPUs (AMD EPYC, Intel Xeon).", "rev-vdW-DF2 single point on a slab in VASP, with Bader's charges by critic2, 4 runs (54 atoms): 686 to 829 s each on 16 vCPUs (AMD EPYC, Intel Xeon).", "RPBE, BEEF-vdW and r²SCAN+rVV10 single points on a slab in VASP, 4 runs (54 atoms): 1,892 to 3,822 s each on 16 vCPUs (AMD EPYC, Intel Xeon).", "rev-vdW-DF2 test for spin in VASP, 4 runs (54 atoms): 1,422 to 2,505 s each on 16 vCPUs (AMD EPYC)."]}